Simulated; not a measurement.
{"film": "hydrogenated amorphous silicon carbonitride (SiCN:H) with 21% H", "guest": "Ge", "charge": "0", "method": "Plane-wave PAW DFT in our DFT code, at Γ, in fixed periodic cells with one added atom of the guest. Many starts were proposed by a learned potential, and r²SCAN found every structure here, with a cutoff of 330 eV, coarse grids and a held total spin. Energies are single points at those structures, with a free spin and the program's search for lower electronic states, in r²SCAN, r²SCAN+rVV10 and PBEsol at 570 eV, and in HSE06 and DD-PBE0 at 510 eV. (The cutoffs are smooth, and the program's warnings quote their upper ends, 10% higher.) Another method may prefer another site, spin or path than r²SCAN's. DD-PBE0 is PBE0 with 1/ε∞ of exact exchange, here 0.23. A full shell with a wide gap was tested for a magnetic state only in r²SCAN. There is no spin–orbit coupling, and no thermal or zero-point term. A cell's highest filled and lowest empty Kohn–Sham levels are given where they lie at the guest, shifted for its images, which can put them outside the gap.", "cells": "The film is modelled by 5 periodic cells, with no surface, which were chosen from 12 for a low energy and a wide gap. Each was built from chosen groups, with no dangling bond, by Wooten, Winer and Weaire's bond switching on our own rough springs, at a chosen 2.35 g/cm³, so its chemistry is assumed, and a deposited film has more defects. The learned potential PET-MAD-S 1.6 then relaxed each, with or without a brief anneal, and kept whichever of 60 or more local disturbances lowered it, and r²SCAN+rVV10 relaxed it to zero stress. This record uses 2 of them. Once relaxed, the first has one twofold N.", "check_against_measurements": "This film and charge haven't been checked. In the method's main check, which it missed, singly charged ions' barriers in SiO₂ and As₂Se₃ were about a quarter too low. Six looser comparisons were from 56% too low to 31% too high, and four disputed or doubtful measurements were missed by factors of 2 to 9.", "known_errors": "Cells' barriers scatter by a median 21% of their mean. A missed chain leaves a barrier too high, and a missed site too low. Searched twice as hard from another seed, 11 barriers under 2.8 eV moved by a mean of 7% (37% at worst). Higher ones are usually too high: 11 moved by a mean of 12% (39% at worst), mostly downwards. The RPA, at r²SCAN's structures, differed from 113 full shells' barriers by a mean of 4%, and VASP's r²SCAN from 14 barriers by 1%. In cells four times as large, 9 barriers at charge +1 moved by a mean of 1.4%, and 3 other saddles weren't found again. Real films have rarer and deeper traps, and other defects, than a few small cells do.", "film_alone": {"atoms_in_a_cell": {"Si": 46, "N": 32, "C": 26, "H": 28}, "density_g_per_cm3": 2.51, "r²SCAN_permittivity_at_Γ_as_a_median_of_three_cells": {"static": 7.48, "optical": 4.29}, "gap_at_Γ_eV": {"r²SCAN": 3.16, "r²SCAN+rVV10": 3.14, "PBEsol": 2.68, "HSE06": 3.91, "DD-PBE0": 4.5}, "flaws_summed_over_these_cells": {"N with 2 bonds": 1, "C with 5 bonds": 1, "Si with 5 bonds": 1, "N with 4 bonds": 1}}, "definitions": "A cell's barrier is the highest top on the lowest chain of hops found that takes the guest from its lowest site to a site at least 10 Å away, and counts from the lowest site. The search, in r²SCAN, pulled the guest from the low sites in many directions, ran elastic bands between some of them, converged the saddles that mattered, and relaxed to both sides of each. The other methods were run only at the first site and r²SCAN's one or two highest tops, so they can miss their own highest. It's that atom's own barrier, with no field and no other defect. The charge is the whole cell's, and the barrier has no correction for its images. The film's strain energy is that of its atoms as they stand, with the guest taken away, over the untouched film. Its lasting change compares the last site with the first, each emptied and relaxed. Two of the film's atoms count as bonded up to 0.33 Å over their covalent radii's sum, unless both are Si, Ge, B or P and they share two or more N, O or C neighbours. A bond is listed as broken or made only if their distance also changes by over 0.5 Å, and a metal's contacts with metals, Si or Ge aren't listed.", "this_charge's_mean_energy_over_the_stablest_at_mid-gap_eV": {"r²SCAN": 0.0, "HSE06": 0.0}, "mean_barrier_eV": {"r²SCAN": 3.56, "r²SCAN+rVV10": 3.53, "PBEsol": 3.25, "HSE06": 3.65, "DD-PBE0": 3.64}, "methods_spread_percent_of_r²SCAN's": 11, "methods_agree_on_the_cells'_order": true, "rates": {"about": "log₁₀ of the rate a second of such a move, from each method's mean barrier, with an assumed prefactor of 10¹³ a second, no field, and the film and the charge unchanged. An error of 0.2 eV is 1.5 powers of ten at 400 °C.", "100 °C": {"r²SCAN": -35.1, "r²SCAN+rVV10": -34.7, "PBEsol": -30.9, "HSE06": -36.3, "DD-PBE0": -36.2, "r²SCAN's_slowest_and_fastest_cells": [-41.7, -28.4]}, "400 °C": {"r²SCAN": -13.7, "r²SCAN+rVV10": -13.4, "PBEsol": -11.3, "HSE06": -14.3, "DD-PBE0": -14.3, "r²SCAN's_slowest_and_fastest_cells": [-17.3, -10.0]}}, "by_cell": {"cell 1": {"search": "6 paths that a learned potential proposed, 686 pulls (285 of them drawing together atoms of the film that had lost a bond) and 15 bands met 298 sites and 82 converged saddles, in 31,887 force calls, of which the last 6,823 gained little or nothing.", "barrier_eV": {"r²SCAN": 4.05, "r²SCAN+rVV10": 4.02, "PBEsol": 3.52, "HSE06": 4.14, "DD-PBE0": 4.12}, "r²SCAN": {"lowest_site": {"film's_bonds_changed": {"broken": {"Si–C": 3, "Si–N": 4}, "made": {"Si–N": 3, "Si–C": 2}}, "neighbours_Å": "N 1.95, N 1.95, Si 2.38", "guest's_Bader_charge_e": 0.74, "cell's_moment_μB": 0, "highest_filled_level": {"over_the_film's_valence_edge_eV": 1.42, "share_on_the_guest": 0.32}, "film's_strain_energy_eV": 1.18, "atoms_within_3.6_Å_of_the_guest_xyz": "N -1.66 0.76 -0.69; N -0.61 -0.36 1.82; Si 0.73 2.07 0.91; H 1.19 -1.27 -1.96; H 2.73 1.06 0.37; H 0.61 -0.06 -3.04; Si -0.63 -1.98 2.33; N 2.41 1.64 1.13; H -1.70 -1.35 -2.29; H 2.33 -1.91 0.97; H -0.78 -2.94 1.20; Si -0.45 0.68 3.18; Si -2.93 1.49 0.25; C 1.03 -1.05 -3.02; Si -2.06 1.84 -2.00; H -2.49 -2.34 0.59; C -0.17 2.44 2.63"}, "highest_top": {"distance_from_the_lowest_site_Å": 5.1, "film's_bonds_changed_since_then": {"broken": {"Si–N": 2, "Si–H": 1}, "made": {"Si–N": 3}}, "neighbours_Å": "H 1.54, N 1.92, Si 2.41, Si 2.61", "guest's_Bader_charge_e": 0.4, "cell's_moment_μB": 0, "lowest_empty_level": {"over_the_film's_valence_edge_eV": 2.27, "share_on_the_guest": 0.14}, "film's_strain_energy_eV": 4.3, "atoms_within_3.6_Å_of_the_guest_xyz": "H -1.45 0.13 -0.52; N 0.86 1.72 -0.01; Si 0.77 -0.93 2.09; H 0.34 2.37 -0.61; Si -1.72 0.53 1.89; H -0.91 0.21 -2.54; H 0.03 -2.73 -1.01; H -1.96 -2.03 -0.82; N 1.21 -2.40 1.38; Si 2.56 1.36 -0.94; C -0.88 -0.84 2.89; Si 0.87 2.54 1.70; H 1.94 -2.43 0.68; H 0.85 -1.74 -2.60; N 3.31 0.44 0.33; H 0.35 1.23 -3.14; C -0.73 2.01 2.67; C -0.39 0.50 -3.46"}, "hops": [{"top_eV": 3.53, "neighbours_at_the_top_Å": "H 1.92, N 2.01", "next_site_eV": 2.68, "neighbours_there_Å": "H 1.56, N 2.16, Si 2.48", "guest_moves_Å": 2.7, "film's_largest_move_Å": 2.0, "lesser_sites_passed": 3}, {"top_eV": 3.92, "neighbours_at_the_top_Å": "H 1.59, Si 2.39", "next_site_eV": 2.76, "neighbours_there_Å": "H 1.51, N 1.90, Si 2.37, Si 2.37", "guest_moves_Å": 2.5, "film's_largest_move_Å": 4.0, "lesser_sites_passed": 4}, {"top_eV": 4.05, "neighbours_at_the_top_Å": "H 1.54, N 1.92, Si 2.41, Si 2.61", "next_site_eV": 2.93, "neighbours_there_Å": "N 1.95, H 2.04, Si 2.40", "guest_moves_Å": 0.6, "film's_largest_move_Å": 2.5}, {"top_eV": 3.87, "neighbours_at_the_top_Å": "N 2.29, N 2.42, Si 2.75", "next_site_eV": 1.01, "neighbours_there_Å": "H 1.55, H 1.57, N 1.99", "guest_moves_Å": 2.3, "film's_largest_move_Å": 1.7, "lesser_sites_passed": 2}, {"top_eV": 3.65, "top_is": "the highest point of a pull or a band, as no saddle converged", "neighbours_at_the_top_Å": "H 1.62, H 1.88, N 2.14", "next_site_eV": 2.84, "neighbours_there_Å": "H 1.57, H 1.82, N 2.09", "guest_moves_Å": 3.0, "film's_largest_move_Å": 3.8}, {"top_eV": 3.63, "neighbours_at_the_top_Å": "H 1.58, H 2.05, N 2.08", "next_site_eV": 2.03, "neighbours_there_Å": "H 1.58, N 2.14, C 2.29", "guest_moves_Å": 3.0, "film's_largest_move_Å": 1.7}], "film's_bonds_changed_at_the_end": {"broken": {"Si–C": 1, "Si–H": 1, "N–H": 1}, "made": {"Si–H": 1, "Si–N": 3}}, "lasting_change_in_the_film_eV": -0.48}}, "cell 2": {"search": "6 paths that a learned potential proposed, 274 pulls and 15 bands met 114 sites and 36 converged saddles, in 12,252 force calls, of which the last 5,448 gained little or nothing.", "barrier_eV": {"r²SCAN": 3.07, "r²SCAN+rVV10": 3.04, "PBEsol": 2.99, "HSE06": 3.17, "DD-PBE0": 3.16}, "r²SCAN": {"lowest_site": {"film's_bonds_changed": {"broken": {"Si–N": 1, "Si–C": 1}}, "neighbours_Å": "C 2.19, N 2.36, Si 2.39", "guest's_Bader_charge_e": 0.45, "cell's_moment_μB": 0, "lowest_empty_level": {"over_the_film's_valence_edge_eV": 2.28, "share_on_the_guest": 0.21}, "film's_strain_energy_eV": 1.52, "atoms_within_3.6_Å_of_the_guest_xyz": "C 1.50 -1.60 0.10; N 0.55 -0.04 2.30; H -1.37 0.17 -1.92; Si -1.51 -1.72 0.68; H -0.55 1.93 1.32; H 1.23 1.78 1.20; H -2.32 0.98 0.03; H -0.14 -0.76 2.51; Si 2.04 -1.02 -1.50; Si 1.94 -1.02 1.82; H -1.92 1.47 2.21; C -1.05 2.14 2.27; Si 0.62 -3.26 0.19; H 1.14 2.65 -1.77; C -2.50 -1.10 2.02; C -3.25 1.14 -0.50; C -0.59 -3.14 1.50; C 3.11 0.43 -1.67"}, "highest_top": {"distance_from_the_lowest_site_Å": 6.6, "film's_bonds_changed_since_then": {"made": {"Si–N": 1, "Si–C": 1}}, "neighbours_Å": "C 2.16, Si 2.36", "guest's_Bader_charge_e": 0.16, "cell's_moment_μB": 0.0, "guest's_Hirshfeld_moment_μB": 0.03, "highest_filled_level": {"over_the_film's_valence_edge_eV": 0.99, "share_on_the_guest": 0.41}, "film's_strain_energy_eV": 1.38, "atoms_within_3.6_Å_of_the_guest_xyz": "C -1.68 0.59 1.22; Si -0.87 -1.57 1.53; H -2.38 0.65 0.38; H -1.16 1.75 -1.55; Si -0.87 2.21 1.64; N 0.63 -1.95 2.22; Si 2.23 0.92 1.94; C 0.60 1.69 2.58; N 3.10 0.88 0.31; N -1.80 -2.66 0.50; H 2.11 -0.71 -2.54; Si -0.93 3.20 -1.26"}, "hops": [{"top_eV": 2.94, "neighbours_at_the_top_Å": "N 1.78", "next_site_eV": 2.2, "neighbours_there_Å": "N 1.86, N 2.33", "guest_moves_Å": 6.4, "film's_largest_move_Å": 1.8, "lesser_sites_passed": 3}, {"top_eV": 2.59, "neighbours_at_the_top_Å": "N 1.92", "next_site_eV": 0.8, "neighbours_there_Å": "N 1.91, Si 2.38", "guest_moves_Å": 1.6, "film's_largest_move_Å": 1.4}, {"top_eV": 3.07, "neighbours_at_the_top_Å": "C 2.16, Si 2.36", "next_site_eV": 1.65, "neighbours_there_Å": "H 1.57, N 2.45, Si 2.51", "guest_moves_Å": 3.2, "film's_largest_move_Å": 1.9, "lesser_sites_passed": 3}, {"top_eV": 1.96, "neighbours_at_the_top_Å": "H 1.55, Si 2.43", "next_site_eV": 1.49, "neighbours_there_Å": "H 1.59, N 2.48, Si 2.52", "guest_moves_Å": 0.5, "film's_largest_move_Å": 2.7}, {"top_eV": 2.0, "neighbours_at_the_top_Å": "H 1.59, Si 2.42", "next_site_eV": 1.72, "neighbours_there_Å": "H 1.59, Si 2.44", "guest_moves_Å": 0.6, "film's_largest_move_Å": 3.0}, {"top_eV": 1.98, "neighbours_at_the_top_Å": "H 1.60, Si 2.39", "next_site_eV": 1.96, "neighbours_there_Å": "H 1.57, N 2.34, Si 2.40", "guest_moves_Å": 2.2, "film's_largest_move_Å": 0.8}], "film's_bonds_changed_at_the_end": {"broken": {"Si–H": 1}, "made": {"Si–N": 1, "Si–C": 1}}, "lasting_change_in_the_film_eV": 0.0}}}, "doubts": ["Some of these results are doubtful; see the notes after them."], "notes_on_the_results": {"doubts": ["At the lowest site in cell 1, the guest binds to or undoes a flaw of the cell's own (C with 5 bonds), which may hold some of the charge, and may be rarer in a real film.", "At the lowest site in cell 2, the guest binds to or undoes a flaw of the cell's own (N with 4 bonds), which may hold some of the charge, and may be rarer in a real film."]}, "run_times": ["further relaxations at one charge, in r²SCAN at the searches' cutoff, in our DFT code, 2 runs (133 atoms): 58 to 86 s each on one H100.", "a stretch of the search for hops, in r²SCAN at the searches' cutoff, in our DFT code, 4 runs (133 atoms): 349 to 3,103 s each on one H100.", "searches for saddles and their ends with a learned potential, and not DFT, 4 runs (133 atoms): 186 to 422 s each on one shared H100.", "saddles from proposed paths, in r²SCAN at the searches' cutoff, in our DFT code, 2 runs (133 atoms): 102 to 167 s each on one H100.", "single points in r²SCAN, with the search for lower states, in our DFT code, 7 runs (132 to 133 atoms): 174 to 615 s each on 8 vCPUs (AMD EPYC 9755).", "single points in r²SCAN, then r²SCAN+rVV10, then PBEsol, with the search for lower states, in our DFT code, 6 runs (133 atoms): 150 to 332 s each on 8 vCPUs (AMD EPYC 9755).", "single points in HSE06, then DD-PBE0, with the search for lower states, in our DFT code, 6 runs (133 atoms): 29 to 54 s each on one H100.", "relaxations of the film with the guest taken out, in r²SCAN at the searches' cutoff, in our DFT code, 2 runs (132 atoms): 301 to 574 s each on 4 vCPUs (AMD EPYC 9755).", "bands that could complete a lower chain, in r²SCAN at the searches' cutoff, in our DFT code (133 atoms): 68 s on one H100."]}